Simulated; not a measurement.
{"formula": "MnCuAl", "space_group": "P4/nmm", "property": "magnetic ordering temperature, exchange couplings and magnons", "method": {"name": "r²SCAN linear response, with a classical Monte Carlo", "program": "The DFT code and UppASD 6.0.2"}, "notes": ["The spins are turned slightly, with all the electrons free to relax, and the energy is mapped on E = −Σ J e·e over pairs of unit vectors, so a positive J favours parallel spins.", "The model leaves out anisotropy, which can hold a collinear order against a small gain.", "The Curie–Weiss temperature is much rougher than an ordering temperature, and can have the wrong sign where couplings compete.", "A coupling's neighbours are the number of such pairs that an atom of its first site has, on average.", "The remaining notes are on the crystal's structure and ground state.", "r²SCAN can give a metal moments that are too large, or that the real one lacks, and can choose the wrong order.", "r²SCAN's large moments on Mn made several metals' volumes over 5% too large in our tests."], "caution": "Some of these results are doubtful; see the notes after them.", "values": {"neel_temperature_K": null, "mean_field_temperature_K": null, "curie_weiss_temperature_K": -705, "model_keeps_the_order": false, "magnon_bandwidth_meV": null, "mean_spins_with_what_they_induce_μB": {"Mn": 3.18}, "chief_couplings": [{"pair": "Mn–Mn", "distance_Å": 2.59, "neighbours": 4, "spins": "opposed", "J_meV": 63.3}, {"pair": "Mn–Mn", "distance_Å": 2.93, "neighbours": 4, "spins": "parallel", "J_meV": -46.3}, {"pair": "Mn–Mn", "distance_Å": 4.14, "neighbours": 4, "spins": "parallel", "J_meV": 13.1}, {"pair": "Mn–Mn", "distance_Å": 4.88, "neighbours": 8, "spins": "opposed", "J_meV": -17.6}, {"pair": "Mn–Mn", "distance_Å": 5.85, "neighbours": 4, "spins": "parallel", "J_meV": -9.9}, {"pair": "Mn–Mn", "distance_Å": 6.54, "neighbours": 8, "spins": "parallel", "J_meV": -11.5}, {"pair": "Mn–Mn", "distance_Å": 9.18, "neighbours": 2, "spins": "opposed", "J_meV": -7.2}, {"pair": "Mn–Mn", "distance_Å": 10.89, "neighbours": 8, "spins": "opposed", "J_meV": -2.3}]}, "structure": {"origin_choice": 2, "cell": {"a": 2.927, "c": 9.182}, "sites": [["Mn", "2c", 0.25, 0.25, 0.0846], ["Cu", "2c", 0.25, 0.25, 0.4246], ["Al", "2c", 0.25, 0.25, 0.735]], "relaxed_in": "r²SCAN", "starting_structure": "a calculated one from the Alexandria database"}, "ground_state": {"method": "r²SCAN", "program": "dft", "energy_above_hull_meV_per_atom": 68, "magnetic_order": "antiferromagnetic"}, "notes_on_the_results": {"notes": ["With all its spins parallel, the crystal lies 31 meV per spin above this order in r²SCAN, which is far more than in the model. So its spins don't follow the model, and none of these values can be relied on.", "In this calculation it is a metal.", "All of one atom's couplings add up to: Mn −338 meV. In such a sum each counts as positive where it favours this order. The model fades them out between 12 and 24 Å, and each sum is of the faded ones, though the chief couplings are given whole. In the model, parallel spins lie 78 meV per spin below this order, with the structure held.", "Cooled in UppASD, the model ends in another collinear order, 340 meV per spin below this order. In that state the Mn–Mn pairs at 2.59 Å that are opposed in this order have a mean cosine of 0.00, and the Mn–Mn pairs at 2.93 Å that are parallel in this order have a mean cosine of −1.00.", "In a classical Monte Carlo (UppASD) the cooled state orders at 897 K, against 1330 K in mean field. Since that state isn't the collinear order that was calculated, neither of its temperatures is given as a value. Couplings from small turns may not hold so far from the calculated order, so they suggest only that turning some spins would lower it.", "The response is on a k-mesh of 867 points, with a smearing of 0.1 eV.", "A metal's distant couplings converge slowly. In our test on 142 metals of up to 16 atoms, by the force theorem, a k-mesh 1.5 times as fine, with the couplings faded out by 36 Å, changed the mean-field temperature by a median 1%. It changed those stiffnesses and magnon speeds that we would give as values by a median 3%, and one in ten by over 14%, and it reversed the order's stability against small turns in 9 of the metals."]}, "run_times": {"this_property": ["r²SCAN single point (12 atoms, 98 k-points, spin-polarised, light settings): 12 s on 4 vCPUs (AMD EPYC).", "r²SCAN single point with exchange couplings (12 atoms, 867 k-points, spin-polarised): 11 min on 8 vCPUs (Intel Xeon).", "UppASD, classical Heisenberg Monte Carlo temperature scan with the model's ground state (4 spins and 2,968 couplings per cell, supercells of some thousands of spins): 11 min on 4 vCPUs (AMD EPYC).", "Together these used 2.2 vCPU-hours."]}}